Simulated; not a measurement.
{"property": "adsorption energy", "adsorbate": "BH3", "adsorbate_name": "borane", "adsorbate_formula": "H3B", "surface": "bare Rh(111)", "series": ["Adsorption of compounds of B on bare Rh(111), changing the ligands", "Adsorption of the compounds MH3 on bare Rh(111), changing the central atom M", "Adsorption of BH3 on the close-packed faces of bare metals, changing the metal"], "definition": "The energy of the slab with one adsorbate, less those of the relaxed clean slab and the free adsorbate, so that a negative one means binding. It has no zero-point, thermal or spin–orbit term.", "method": "Plane-wave PAW DFT, with a dipole correction and Gaussian smearing of 0.2 eV, extrapolated to none. r²SCAN+rVV10 relaxed the slabs at a cutoff of 570 eV with a shifted 2×2 mesh, and their energies are single points with a Γ-centred 3×3 mesh. rev-vdW-DF2, vdW-DF2 and RPBE each relaxed the lowest structure and its references again, with no search of its own (so a looser form may be lower in it) and with the slab scaled to its own lattice, at 510 eV (570 for vdW-DF2). The free adsorbate is in a box, at Γ with 0.01 eV of smearing. The DFT code's cutoffs are the middle of a smooth edge, and its single points have its search for lower electronic states. The slab's runs have no spin, though r²SCAN+rVV10 would lower the clean one's free energy at this smearing by 0.10 eV by making it magnetic, which is probably an artefact.", "slab": "The slab was cut from the bulk crystal, with 4 atomic layers. The lowest 2 are held at the bulk's places. Its cell has 64 Rh, and one adsorbate on one side, which is 1.01 per nm².", "search": "The learned potential PET-MAD with D3 and another learned potential proposed poses from 208 starts and 48 further moves. DFT took a few steps in 7 trials, and went on to relax 4. The search was for the whole molecule, and didn't look for its reactions, whose products may lie much lower. Starts were put in contact, so a barrier may lie between the gas and a structure here.", "known_errors": "Against 16 measured energies of NH₃ and small organic molecules on Cu, Ag, Au and Pt, r²SCAN+rVV10 failed our check. It missed them by 0.22 eV on average (31% of their mean), always binding too strongly, and changes between like cases by 0.22 eV (42%). The other methods' errors in the energies were 11% in rev-vdW-DF2, 34% in vdW-DF2 and 55% in RPBE (4 cases). None of those adsorbates had B. Against the RPA on its own structures, on Cu, Ru, Mo and TiN, r²SCAN+rVV10 bound molecules more strongly by 0.42 eV on average (44%, in 38 cases), and atoms and radicals by 0.45 eV (12%, in 17). rev-vdW-DF2 did so by 21% and 13%. In 70 random cases, two searches that were at least as thorough as this one differed by over 0.05 eV in five (by up to 1.2 eV, or about 50%), and in a sixth only one of them found a minimum with the molecule whole. So a lower structure is missed in a few per cent or more. In 25 cases, 1.3 to 2 times the area moved the energy by 0.02 eV on average (1%), and 0.19 at most. On ten metallic faces two more held layers moved CO's and O's energies by 0.06 eV on average (2%), and by 0.13 at most.", "notes": ["The energies count from a single molecule, but its vapour can be largely dimers or larger clusters, from which it would bind less strongly."], "adsorption_energy_eV": {"r²SCAN+rVV10": -2.98, "rev-vdW-DF2": -2.68, "vdW-DF2": -1.51, "RPBE": -2.12}, "agreement": "The 4 functionals agree on the sign. They span 1.47 eV, or 49% of r²SCAN+rVV10's value.", "the_same_from_half_of_B2H6_eV": {"r²SCAN+rVV10": -1.9, "rev-vdW-DF2": -1.66, "vdW-DF2": -0.8, "RPBE": -1.16}, "log10_of_the_desorption_rate_per_s": {"about": "Only an estimate, which takes the binding energy for the barrier. Its prefactor of 1e15 per second is assumed, and could be off by two or three powers of ten. Each 0.1 eV of error in the energy is about another, and r²SCAN+rVV10 mostly binds too strongly, so the true rate is probably higher, and may lie outside the range. A reaction may come first.", "150 °C": {"r²SCAN+rVV10": -20, "range_over_the_functionals": [-20, -3]}, "300 °C": {"r²SCAN+rVV10": -11, "range_over_the_functionals": [-11, 2]}}, "in_r²SCAN+rVV10": {"geometry": {"about": "A bond here is a distance within 0.4 Å of the sum of two covalent radii, or 0.3 Å with H.", "binding": "Its B is bonded to 3 Rh of the surface; 3 of its H are each bonded to 1 Rh of the surface.", "bonds_to_the_surface": {"adsorbate B (which had bonds to 3 H) to surface Rh": {"ang": [2.08, 2.09, 2.09], "bond_index_ICOBI": [0.43, 0.43, 0.43]}, "adsorbate H (which had bonds to 1 B) to surface Rh": {"ang": [1.78, 1.78, 1.78], "bond_index_ICOBI": [0.19, 0.19, 0.19]}}, "height_of_its_lowest_B_over_the_outermost_Rh_ang": 1.41, "its_most_changed_bonds_free_and_adsorbed_ang": {"B–H": [[1.19, 1.326], [1.19, 1.326], [1.191, 1.326]]}, "angles_free_and_adsorbed_deg": {"at its bonded B": [[120.0, 120.0, 120.0], [110.7, 111.2, 111.2]]}, "largest_move_in_the_slab_but_for_H_ang": {"Rh": 0.11}, "shortest_distance_to_its_periodic_images_ang": 8.53}, "parts_of_the_energy_eV": {"straining_the_slab": 0.17, "straining_the_adsorbate": 1.29, "joining_the_two_in_those_shapes": -4.44}, "rVV10's_term_within_the_whole_eV": -0.22, "bader_charges_e": {"net_on_the_adsorbate's_atoms": -0.06, "at_its_closest_bonds_before_and_after": {"adsorbate B (which had bonds to 3 H)": [1.93, 1.17], "adsorbate H (which had bonds to 1 B)": [-0.65, -0.41], "surface Rh": [-0.06, -0.01]}}, "dipole_of_the_free_adsorbate_debye": 0.0, "work_function_clean_and_covered_eV": [5.23, 5.05], "d_band_centre_of_the_clean_site_from_the_fermi_level_eV": {"Rh": -1.91}, "vibrations": {"about": "Harmonic and unscaled. The slab is fixed. Modes against the surface are rough, and those under 100 cm⁻¹ aren't listed.", "free_per_cm": [2690, 2689, 2552, 1195, 1195, 1156], "adsorbed_per_cm": [1836, 1835, 1774, 1245, 873, 859, 670, 663, 517, 474, 390, 390], "change_of_zero_point_energy_on_adsorption_eV": 0.0}, "other_relaxed_structures": [{"binding": "Its B is bonded to 3 Rh of the surface; 2 of its H are each bonded to 1 Rh of the surface.", "closest_bonds": ["adsorbate B (which had bonds to 3 H) to surface Rh, 2.12 Å", "adsorbate B (which had bonds to 3 H) to surface Rh, 2.16 Å"], "energy_from_the_same_zero_eV": -2.91}, {"binding": "Its B is bonded to 3 Rh of the surface; 3 of its H are each bonded to 1 Rh of the surface.", "closest_bonds": ["adsorbate B (which had bonds to 3 H) to surface Rh, 2.10 Å", "adsorbate B (which had bonds to 3 H) to surface Rh, 2.10 Å"], "energy_from_the_same_zero_eV": -2.9}, {"binding": "It is split into BH2 (bonded to the surface's Rh) and H (bonded to the surface's Rh). Within the adsorbate 1 B–H bond opened.", "energy_from_the_same_zero_eV": -2.95}], "structure": {"about": "In Å, from the slab's nearest atom, with z along the outward normal.", "cell_ang": [[10.714, 0.0, 0.0], [-5.357, 9.279, 0.0], [0.0, 0.0, 23.0]], "adsorbate": ["B -1.39 0.80 1.34", "H -0.30 0.17 1.74", "H -1.39 2.06 1.74", "H -2.48 0.17 1.74"], "nearest_atoms_of_the_slab": ["Rh 0.00 0.00 0.00", "Rh -1.39 2.40 0.00", "Rh -2.77 0.00 0.00", "Rh -1.39 -2.33 -0.10", "Rh 1.32 2.37 -0.10", "Rh -4.11 2.37 -0.10", "Rh -2.74 4.68 -0.09", "Rh -5.42 0.03 -0.09", "Rh -0.04 4.68 -0.09", "Rh -4.08 -2.30 -0.09", "Rh 1.30 -2.31 -0.09", "Rh 2.65 0.03 -0.09", "Rh -1.39 0.80 -2.26"]}}, "as_the_other_functionals_relaxed_it": {"rev-vdW-DF2": {"lattice_longer_by_percent": 0.6, "bond_from_its_B_to_Rh_ang": 2.11}, "vdW-DF2": {"lattice_longer_by_percent": 4.3, "bond_from_its_B_to_Rh_ang": 2.19}, "RPBE": {"lattice_longer_by_percent": 1.7, "bond_from_its_B_to_Rh_ang": 2.12}}, "orbital_levels_from_the_vacuum_eV": {"about": "An empty level within 1.2 eV of the vacuum is left out.", "r²SCAN+rVV10": {"free_adsorbate": {"highest_filled": -8.79, "lowest_empty": -2.52}}}, "runs_below": "They are those on the slab with its adsorbate, and any that ran out of memory. The references' had like inputs, and are left out with their warnings. The first steps were stopped after six on purpose, which the DFT code can call a failure.", "run_times": ["relaxations with a learned potential, and not DFT (68 atoms): 15 s on one shared H100.", "search for poses with the learned potential PET-MAD-S 1.6.0 and D3 (68 atoms): 479 s on 16 vCPUs (Intel Xeon).", "r²SCAN+rVV10 first steps from several poses in the DFT code, 2 runs (68 atoms): 502 to 539 s each on 8 vCPUs (AMD EPYC).", "r²SCAN+rVV10 forces at displaced structures, for vibrations, in the DFT code (68 atoms): 1,479 s on 8 vCPUs (AMD EPYC).", "r²SCAN+rVV10 single point, 4 runs (68 atoms): 353 to 872 s each on 8 vCPUs (AMD EPYC, Intel Xeon).", "rev-vdW-DF2 relaxation (68 atoms): 106 s on 8 vCPUs (AMD EPYC).", "rev-vdW-DF2 single point (68 atoms): 101 s on 8 vCPUs (AMD EPYC).", "vdW-DF2 relaxation (68 atoms): 135 s on 8 vCPUs (AMD EPYC).", "vdW-DF2 single point (68 atoms): 210 s on 8 vCPUs (Intel Xeon).", "RPBE relaxation (68 atoms): 93 s on 8 vCPUs (Intel Xeon).", "RPBE single point (68 atoms): 297 s on 8 vCPUs (Intel Xeon)."]}